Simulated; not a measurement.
{"formula": "Hg5O4Br2", "space_group": "Ibam", "property": "Bader charges", "method": {"name": "r²SCAN, with Bader's analysis of the density", "program": "our DFT code", "known_error": "In our tests on over 100 crystals, our DFT code's and VASP's mean charges of an element differed by 0.01 e in the median, and by about 0.3 e at most, in perchlorates, where our DFT code's match a calculation with all the electrons."}, "notes": ["Sites are numbered by element in the order of the structure's list, and are given only where an element's atoms differ by 0.05 e or more.", "A Bader charge is not an oxidation state: in a salt it's usually smaller, and in an alloy it also counts how the atoms share the space.", "Our own script averages the atoms' charges, and gives any maximum of the density on a bond between two like atoms of a non-metal or metalloid to those atoms.", "The values leave out spin–orbit coupling."], "caution": "The crystal's structure or ground state is in some doubt; see the notes after the results.", "values": {"mean_charges_e": {"Hg": 0.96, "O": -0.93, "Br": -0.54}, "charges_of_unlike_sites_e": {"Hg1": 1.04, "Hg2": 0.97, "Hg3": 0.92}, "mean_basin_volumes_Å3": {"Hg": 21.5, "O": 12.9, "Br": 30.4}}, "structure": {"cell": {"a": 6.247, "b": 12.058, "c": 11.678}, "sites": [["Hg", "4a", 0, 0, 0.25], ["Hg", "8g", 0, 0.3433, 0.25], ["Hg", "8j", 0.2148, 0.1421, 0], ["O", "16k", 0.2028, 0.1437, 0.178], ["Br", "8j", 0.2313, 0.3924, 0]], "relaxed_in": "r²SCAN", "starting_structure": "a measured one from the Crystallography Open Database"}, "ground_state": {"method": "r²SCAN", "program": "our DFT code", "energy_above_hull_meV_per_atom": 0, "magnetic_order": "none"}, "notes_on_the_results": {"notes": ["The remaining notes are on the crystal's structure and ground state.", "The ground state's band edges weren't searched for again with spin–orbit coupling, so its gap with that may be too wide.", "In r²SCAN, a gap as narrow as this crystal's is often half the real one, or less."]}, "run_times": {"this_property": ["Our DFT code, r²SCAN single point with Bader charges (22 atoms, 96 k-points): 12 s on 16 vCPUs (AMD EPYC)."]}}